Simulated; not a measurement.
{"material": "amorphous Nd₀.₇Ti₀.₃O₁.₆₅ on GaN", "family": "amorphous insulators on GaN and silicon carbide", "design": {"channel": "GaN", "host": "Nd", "guest": "Ti", "share": 0.3, "nitrogen": 0}, "what": "one periodic stack of amorphous Nd₀.₇Ti₀.₃O₁.₆₅ and GaN(0001), with two interfaces", "formula": "Ga120Nd28Ti12H18N120O75", "method": "Quenched from the melt with the learned potential PET-MAD, and partly relaxed in r²SCAN (our DFT code) with the channel's inner planes held. The barriers use this stack's line-up, HSE06 edges for the channel, and dielectric-dependent PBE0 edges for the vibrating glass. The channel is two mirrored halves, whose backs are capped with hydrogen and face each other across a gap.", "check_against_measurements": {"summary": "Barriers for holes were compared with 18 photoemission values from three groups, mostly of simple oxides on GaN. A change of insulator within one group's values was 0.63 eV off, against 1.03 eV for predicting no change, but among the metal oxides alone it was hardly better than predicting no change. Barriers for electrons failed the same check (1.6 eV off, no better than no change), and oxynitrides, the interface's own dipole and the other properties are unchecked.", "properties": {"barrier for holes": {"bar": "missed, with an error in a change of 0.63 eV, where 0.5 was allowed and predicting no change gives 1.03", "least_change_taken_as_resolved": "0.65 eV"}}, "failed": {"barrier for electrons": "an error in a change of 1.63 eV, against a bar of 0.50 and 1.60 for predicting no change"}}, "known_limit": "Against 12 measured cases on GaN and SiC, ten of this method's conduction edges were within about 0.8 eV, as often high as low. MgO's was about 3 eV too low, and that of an oxide of Al and Ti 1.5 eV too high. So a change in the barrier for electrons between insulators was no better than predicting none. Where our DFT code holds a lanthanide's 4f shell in the core, it uses pslibrary's PAW files with an added f projector. That projector was set by agreement with VASP, so a repeat in VASP isn't wholly independent.", "caveats": ["The learned potential treated Nd as La. DFT has Nd with its 4f shell in the core, so the edges leave out any 4f levels.", "By our own rule, a cell is partly crystallised if its cations' strongest Bragg peak is over half a perfect crystal's. Glassy ones have 0.15 to 0.4 of it, and some lie between.", "The hybrid's gaps of these glasses can miss those of real films by about 2 eV either way. Silica's is 9.9 eV against a measured 8.9 (Afanas'ev and Stesmans, 2000), and MgO's barriers on GaN are 2.3 eV for holes and 0.1 for electrons, against a measured 1.2 and 2.8 (Supardan and colleagues, 2019)."], "quench_ps": 13.8, "partly_crystallised": false, "strongest_bragg_peak_of_the_cations": 0.277, "barriers_ev": {"electrons": 1.52, "holes": 0.616}, "r2scan_gap_at_one_k_point_ev": 2.016, "largest_force_left_ev_angstrom": 0.168, "structure_from_learned_potential": {"lattice_angstrom": [[9.567, 5.524, 0.0], [-9.567, 5.524, 0.0], [0.0, 0.0, 48.333]], "sites_fractional": [["Ga", 0.0025, 0.498, 0.5804], ["Ga", 0.1742, 0.8303, 0.5803], ["Ga", 0.9964, 0.9842, 0.5804], ["Ga", 0.1645, 0.3334, 0.5825], ["Ga", 0.3346, 0.6659, 0.5807], ["Ga", 0.3329, 0.1626, 0.581], ["Ga", 0.4978, 0.4939, 0.5786], ["Ga", 0.6694, 0.8364, 0.5824], ["Ga", 0.508, 0.0034, 0.5831], ["Ga", 0.6659, 0.3333, 0.5781], ["Ga", 0.8362, 0.6706, 0.5713], ["Ga", 0.8398, 0.1613, 0.5794], ["N", 0.1685, 0.6626, 0.5667], ["N", 0.3386, 0.9999, 0.568], ["N", 0.1633, 0.1625, 0.57], ["N", 0.3326, 0.4975, 0.5675], ["N", 0.5016, 0.8338, 0.5685], ["N", 0.4971, 0.3281, 0.5659], ["N", 0.6652, 0.666, 0.5674], ["N", 0.835, 0.993, 0.5663], ["N", 0.6726, 0.1682, 0.5676], ["N", 0.8358, 0.5005, 0.5669], ["N", 0.0095, 0.8293, 0.5643], ["N", 0.0013, 0.3327, 0.5668], ["Ga", 0.1671, 0.6664, 0.5267], ["Ga", 0.3348, 0.0002, 0.5273], ["Ga", 0.1663, 0.1667, 0.5278], ["Ga", 0.3319, 0.4996, 0.5269], ["Ga", 0.5, 0.8338, 0.5276], ["Ga", 0.499, 0.3321, 0.526], ["Ga", 0.6642, 0.6673, 0.5259], ["Ga", 0.8333, 0.9988, 0.5266], ["Ga", 0.667, 0.1655, 0.527], ["Ga", 0.8343, 0.4982, 0.5256], ["Ga", 0.0036, 0.8354, 0.5247], ["Ga", 0.0005, 0.3331, 0.5267], ["N", 0.0, 0.5, 0.5135], ["N", 0.1667, 0.8333, 0.5135], ["N", 0.0, 0.0, 0.5135], ["N", 0.1667, 0.3333, 0.5135], ["N", 0.3333, 0.6667, 0.5135], ["N", 0.3333, 0.1667, 0.5135], ["N", 0.5, 0.5, 0.5135], ["N", 0.6667, 0.8333, 0.5135], ["N", 0.5, 0.0, 0.5135], ["N", 0.6667, 0.3333, 0.5135], ["N", 0.8333, 0.6667, 0.5135], ["N", 0.8333, 0.1667, 0.5135], ["Ga", 0.0, 0.5, 0.473], ["Ga", 0.1667, 0.8333, 0.473], ["Ga", 0.0, 0.0, 0.473], ["Ga", 0.1667, 0.3333, 0.473], ["Ga", 0.3333, 0.6667, 0.473], ["Ga", 0.3333, 0.1667, 0.473], ["Ga", 0.5, 0.5, 0.473], ["Ga", 0.6667, 0.8333, 0.473], ["Ga", 0.5, 0.0, 0.473], ["Ga", 0.6667, 0.3333, 0.473], ["Ga", 0.8333, 0.6667, 0.473], ["Ga", 0.8333, 0.1667, 0.473], ["N", 0.1667, 0.6667, 0.4598], ["N", 0.3333, 1.0, 0.4598], ["N", 0.1667, 0.1667, 0.4598], ["N", 0.3333, 0.5, 0.4598], ["N", 0.5, 0.8333, 0.4598], ["N", 0.5, 0.3333, 0.4598], ["N", 0.6667, 0.6667, 0.4598], ["N", 0.8333, 1.0, 0.4598], ["N", 0.6667, 0.1667, 0.4598], ["N", 0.8333, 0.5, 0.4598], ["N", 0.0, 0.8333, 0.4598], ["N", 1.0, 0.3333, 0.4598], ["Ga", 0.1667, 0.6667, 0.4193], ["Ga", 0.3333, 1.0, 0.4193], ["Ga", 0.1667, 0.1667, 0.4193], ["Ga", 0.3333, 0.5, 0.4193], ["Ga", 0.5, 0.8333, 0.4193], ["Ga", 0.5, 0.3333, 0.4193], ["Ga", 0.6667, 0.6667, 0.4193], ["Ga", 0.8333, 1.0, 0.4193], ["Ga", 0.6667, 0.1667, 0.4193], ["Ga", 0.8333, 0.5, 0.4193], ["Ga", 0.0, 0.8333, 0.4193], ["Ga", 1.0, 0.3333, 0.4193], ["N", 0.0, 0.5, 0.4061], ["N", 0.1667, 0.8333, 0.4061], ["N", 0.0, 0.0, 0.4061], ["N", 0.1667, 0.3333, 0.4061], ["N", 0.3333, 0.6667, 0.4061], ["N", 0.3333, 0.1667, 0.4061], ["N", 0.5, 0.5, 0.4061], ["N", 0.6667, 0.8333, 0.4061], ["N", 0.5, 0.0, 0.4061], ["N", 0.6667, 0.3333, 0.4061], ["N", 0.8333, 0.6667, 0.4061], ["N", 0.8333, 0.1667, 0.4061], ["Ga", 0.0, 0.5, 0.3656], ["Ga", 0.1667, 0.8333, 0.3656], ["Ga", 0.0, 0.0, 0.3656], ["Ga", 0.1667, 0.3333, 0.3656], ["Ga", 0.3333, 0.6667, 0.3656], ["Ga", 0.3333, 0.1667, 0.3656], ["Ga", 0.5, 0.5, 0.3656], ["Ga", 0.6667, 0.8333, 0.3656], ["Ga", 0.5, 0.0, 0.3656], ["Ga", 0.6667, 0.3333, 0.3656], ["Ga", 0.8333, 0.6667, 0.3656], ["Ga", 0.8333, 0.1667, 0.3656], ["N", 0.1667, 0.6667, 0.3523], ["N", 0.3333, 1.0, 0.3523], ["N", 0.1667, 0.1667, 0.3523], ["N", 0.3333, 0.5, 0.3523], ["N", 0.5, 0.8333, 0.3523], ["N", 0.5, 0.3333, 0.3523], ["N", 0.6667, 0.6667, 0.3523], ["N", 0.8333, 1.0, 0.3523], ["N", 0.6667, 0.1667, 0.3523], ["N", 0.8333, 0.5, 0.3523], ["N", 0.0, 0.8333, 0.3523], ["N", 1.0, 0.3333, 0.3523], ["H", 0.3333, 1.0, 0.3312], ["H", 0.1667, 0.1667, 0.3312], ["H", 0.3333, 0.5, 0.3312], ["H", 0.5, 0.8333, 0.3312], ["H", 0.6667, 0.6667, 0.3312], ["H", 0.6667, 0.1667, 0.3312], ["H", 0.8333, 0.5, 0.3312], ["H", 0.0, 0.8333, 0.3312], ["H", 1.0, 0.3333, 0.3312], ["Ga", 0.9973, 0.4936, 0.9987], ["Ga", 0.1602, 0.8326, 0.9985], ["Ga", 0.9961, 0.0002, 0.9976], ["Ga", 0.1706, 0.3377, 0.0], ["Ga", 0.3336, 0.6677, 0.9977], ["Ga", 0.3312, 0.1654, 0.0095], ["Ga", 0.5003, 0.5013, 0.0002], ["Ga", 0.665, 0.8324, 0.9986], ["Ga", 0.4923, 0.0089, 0.9993], ["Ga", 0.6665, 0.3317, 0.0093], ["Ga", 0.8299, 0.6673, 0.9988], ["Ga", 0.8254, 0.1616, 0.0009], ["N", 0.1635, 0.6656, 0.0117], ["N", 0.3245, 0.9953, 0.0149], ["N", 0.1637, 0.1662, 0.0134], ["N", 0.3356, 0.5038, 0.0135], ["N", 0.4983, 0.8398, 0.0113], ["N", 0.4991, 0.3328, 0.0152], ["N", 0.6648, 0.6668, 0.0134], ["N", 0.8317, 0.9979, 0.0131], ["N", 0.662, 0.1641, 0.0155], ["N", 0.8334, 0.5008, 0.0132], ["N", 0.9957, 0.8339, 0.0124], ["N", 0.9977, 0.3287, 0.013], ["Ga", 0.1671, 0.6667, 0.0526], ["Ga", 0.3323, 0.9965, 0.0551], ["Ga", 0.1628, 0.1661, 0.0545], ["Ga", 0.3336, 0.5013, 0.0536], ["Ga", 0.5, 0.8335, 0.0525], ["Ga", 0.5, 0.3354, 0.0562], ["Ga", 0.6671, 0.6677, 0.0534], ["Ga", 0.8331, 0.9988, 0.0533], ["Ga", 0.6663, 0.1638, 0.0555], ["Ga", 0.8368, 0.5035, 0.0544], ["Ga", 0.9999, 0.834, 0.0529], ["Ga", 0.9997, 0.333, 0.0534], ["N", 0.0, 0.5, 0.067], ["N", 0.1667, 0.8333, 0.067], ["N", 0.0, 0.0, 0.067], ["N", 0.1667, 0.3333, 0.067], ["N", 0.3333, 0.6667, 0.067], ["N", 0.3333, 0.1667, 0.067], ["N", 0.5, 0.5, 0.067], ["N", 0.6667, 0.8333, 0.067], ["N", 0.5, 0.0, 0.067], ["N", 0.6667, 0.3333, 0.067], ["N", 0.8333, 0.6667, 0.067], ["N", 0.8333, 0.1667, 0.067], ["Ga", 0.0, 0.5, 0.1075], ["Ga", 0.1667, 0.8333, 0.1075], ["Ga", 0.0, 0.0, 0.1075], ["Ga", 0.1667, 0.3333, 0.1075], ["Ga", 0.3333, 0.6667, 0.1075], ["Ga", 0.3333, 0.1667, 0.1075], ["Ga", 0.5, 0.5, 0.1075], ["Ga", 0.6667, 0.8333, 0.1075], ["Ga", 0.5, 0.0, 0.1075], ["Ga", 0.6667, 0.3333, 0.1075], ["Ga", 0.8333, 0.6667, 0.1075], ["Ga", 0.8333, 0.1667, 0.1075], ["N", 0.1667, 0.6667, 0.1207], ["N", 0.3333, 1.0, 0.1207], ["N", 0.1667, 0.1667, 0.1207], ["N", 0.3333, 0.5, 0.1207], ["N", 0.5, 0.8333, 0.1207], ["N", 0.5, 0.3333, 0.1207], ["N", 0.6667, 0.6667, 0.1207], ["N", 0.8333, 1.0, 0.1207], ["N", 0.6667, 0.1667, 0.1207], ["N", 0.8333, 0.5, 0.1207], ["N", 0.0, 0.8333, 0.1207], ["N", 1.0, 0.3333, 0.1207], ["Ga", 0.1667, 0.6667, 0.1612], ["Ga", 0.3333, 1.0, 0.1612], ["Ga", 0.1667, 0.1667, 0.1612], ["Ga", 0.3333, 0.5, 0.1612], ["Ga", 0.5, 0.8333, 0.1612], ["Ga", 0.5, 0.3333, 0.1612], ["Ga", 0.6667, 0.6667, 0.1612], ["Ga", 0.8333, 1.0, 0.1612], ["Ga", 0.6667, 0.1667, 0.1612], ["Ga", 0.8333, 0.5, 0.1612], ["Ga", 0.0, 0.8333, 0.1612], ["Ga", 1.0, 0.3333, 0.1612], ["N", 0.0, 0.5, 0.1744], ["N", 0.1667, 0.8333, 0.1744], ["N", 0.0, 0.0, 0.1744], ["N", 0.1667, 0.3333, 0.1744], ["N", 0.3333, 0.6667, 0.1744], ["N", 0.3333, 0.1667, 0.1744], ["N", 0.5, 0.5, 0.1744], ["N", 0.6667, 0.8333, 0.1744], ["N", 0.5, 0.0, 0.1744], ["N", 0.6667, 0.3333, 0.1744], ["N", 0.8333, 0.6667, 0.1744], ["N", 0.8333, 0.1667, 0.1744], ["Ga", 0.0, 0.5, 0.2149], ["Ga", 0.1667, 0.8333, 0.2149], ["Ga", 0.0, 0.0, 0.2149], ["Ga", 0.1667, 0.3333, 0.2149], ["Ga", 0.3333, 0.6667, 0.2149], ["Ga", 0.3333, 0.1667, 0.2149], ["Ga", 0.5, 0.5, 0.2149], ["Ga", 0.6667, 0.8333, 0.2149], ["Ga", 0.5, 0.0, 0.2149], ["Ga", 0.6667, 0.3333, 0.2149], ["Ga", 0.8333, 0.6667, 0.2149], ["Ga", 0.8333, 0.1667, 0.2149], ["N", 0.1667, 0.6667, 0.2282], ["N", 0.3333, 1.0, 0.2282], ["N", 0.1667, 0.1667, 0.2282], ["N", 0.3333, 0.5, 0.2282], ["N", 0.5, 0.8333, 0.2282], ["N", 0.5, 0.3333, 0.2282], ["N", 0.6667, 0.6667, 0.2282], ["N", 0.8333, 1.0, 0.2282], ["N", 0.6667, 0.1667, 0.2282], ["N", 0.8333, 0.5, 0.2282], ["N", 0.0, 0.8333, 0.2282], ["N", 1.0, 0.3333, 0.2282], ["H", 0.3333, 1.0, 0.2493], ["H", 0.1667, 0.1667, 0.2493], ["H", 0.3333, 0.5, 0.2493], ["H", 0.5, 0.8333, 0.2493], ["H", 0.6667, 0.6667, 0.2493], ["H", 0.6667, 0.1667, 0.2493], ["H", 0.8333, 0.5, 0.2493], ["H", 0.0, 0.8333, 0.2493], ["H", 1.0, 0.3333, 0.2493], ["Nd", 0.7571, 0.2376, 0.6434], ["Ti", 0.2765, 0.4644, 0.7555], ["Ti", 0.0576, 0.9258, 0.7842], ["O", 0.1081, 0.9092, 0.6628], ["Nd", 0.1464, 0.6609, 0.9365], ["O", 0.3189, 0.6523, 0.6197], ["Ti", 0.6133, 0.3806, 0.6914], ["Nd", 0.1031, 0.1353, 0.8703], ["Nd", 0.3643, 0.0123, 0.8126], ["O", 0.9068, 0.3922, 0.7217], ["O", 0.17, 0.2422, 0.9111], ["O", 0.1855, 0.3482, 0.8417], ["O", 0.6626, 0.3606, 0.6162], ["O", 0.354, 0.172, 0.6201], ["O", 0.3549, 0.7791, 0.8035], ["O", 0.7826, 0.1438, 0.9643], ["Ti", 0.1655, 0.5153, 0.6376], ["O", 0.541, 0.8259, 0.8522], ["O", 0.3735, 0.6745, 0.9015], ["O", 0.5077, 0.4632, 0.9641], ["O", 0.2678, 0.0029, 0.712], ["O", 0.2795, 0.5233, 0.6683], ["O", 0.2797, 0.6118, 0.7339], ["O", 0.5313, 0.0181, 0.7558], ["Ti", 0.3459, 0.6442, 0.6973], ["O", 0.3572, 0.8094, 0.6904], ["Nd", 0.3161, 0.191, 0.7462], ["O", 0.1823, 0.3085, 0.7348], ["Nd", 0.3648, 0.3491, 0.8163], ["O", 0.7345, 0.9492, 0.7297], ["O", 0.7874, 0.6452, 0.8316], ["O", 0.5382, 0.4054, 0.852], ["O", 0.1907, 0.3355, 0.9629], ["Nd", 0.351, 0.9675, 0.6503], ["Nd", 0.9357, 0.1772, 0.7181], ["O", 0.0905, 0.8801, 0.8179], ["Nd", 0.9814, 0.2427, 0.9371], ["O", 0.0481, 0.4387, 0.9051], ["Nd", 0.6995, 0.3007, 0.7529], ["O", 0.7911, 0.0449, 0.9093], ["O", 0.1666, 0.8518, 0.9607], ["Nd", 0.1521, 0.533, 0.8299], ["O", 0.736, 0.3172, 0.8897], ["Nd", 0.9622, 0.6996, 0.6392], ["O", 0.5306, 0.0293, 0.6208], ["O", 0.1861, 0.992, 0.8967], ["O", 0.4336, 0.2068, 0.7864], ["Nd", 0.4569, 0.1866, 0.8782], ["O", 0.5752, 0.1482, 0.8398], ["O", 0.5102, 0.6222, 0.8187], ["Nd", 0.9594, 0.1907, 0.8023], ["Nd", 0.8815, 0.9868, 0.6468], ["Nd", 0.7424, 0.4011, 0.8306], ["O", 0.9261, 0.6123, 0.908], ["Nd", 0.7564, 0.7559, 0.7144], ["O", 0.7231, 0.4513, 0.7852], ["Nd", 0.6361, 0.6516, 0.8645], ["O", 0.9533, 0.8887, 0.6138], ["O", 0.4261, 0.4472, 0.7646], ["O", 0.8209, 0.6517, 0.9613], ["O", 0.0003, 0.5046, 0.6191], ["O", 0.2409, 0.7633, 0.8593], ["Nd", 0.6904, 0.6374, 0.7871], ["O", 0.4913, 0.4716, 0.6166], ["Nd", 0.2401, 0.0849, 0.9392], ["Nd", 0.3179, 0.8502, 0.7386], ["O", 0.4787, 0.0623, 0.9639], ["Nd", 0.3682, 0.479, 0.9306], ["O", 0.984, 0.9862, 0.7061], ["Ti", 0.6663, 0.9732, 0.7623], ["O", 0.7885, 0.4405, 0.6719], ["O", 0.4496, 0.2798, 0.92], ["O", 0.5223, 0.6799, 0.6981], ["Ti", 0.5205, 0.792, 0.8088], ["O", 0.6678, 0.8289, 0.9606], ["O", 0.1781, 0.819, 0.6181], ["O", 0.8182, 0.1645, 0.7623], ["O", 0.9282, 0.366, 0.8159], ["O", 0.5702, 0.7744, 0.7715], ["O", 0.489, 0.9773, 0.8931], ["O", 0.2929, 0.1421, 0.8426], ["O", 0.0063, 0.7249, 0.7103], ["Ti", 0.0917, 0.909, 0.6992], ["O", 0.8877, 0.8205, 0.7674], ["Ti", 0.915, 0.4645, 0.8902], ["O", 0.062, 0.5681, 0.6721], ["Nd", 0.5917, 0.9677, 0.939], ["O", 0.9898, 0.4732, 0.9611], ["O", 0.6246, 0.5956, 0.912], ["Nd", 0.8322, 0.8226, 0.9308], ["O", 0.6769, 0.9755, 0.8042], ["O", 0.1145, 0.1114, 0.7837], ["O", 0.7822, 0.7563, 0.6673], ["O", 0.2118, 0.9382, 0.767], ["O", 0.3318, 0.6599, 0.9598], ["Nd", 0.7165, 0.0695, 0.8642], ["Nd", 0.6742, 0.4471, 0.9358], ["O", 0.8578, 0.1437, 0.6165], ["Ti", 0.5032, 0.3245, 0.6352], ["O", 0.9096, 0.0922, 0.845], ["Nd", 0.5341, 0.6481, 0.6477], ["O", 0.6689, 0.8334, 0.6202], ["O", 0.1525, 0.3668, 0.6203], ["O", 0.8603, 0.8293, 0.8813], ["O", 0.735, 0.5178, 0.717], ["O", 0.5381, 0.2185, 0.6634], ["O", 0.5247, 0.2605, 0.7205], ["O", 0.5199, 0.437, 0.669], ["Nd", 0.0181, 0.7809, 0.8623], ["O", 0.1872, 0.4336, 0.7877], ["Ti", 0.9297, 0.5298, 0.6988], ["Ti", 0.4, 0.8041, 0.8768], ["O", 0.963, 0.5407, 0.8557], ["O", 0.0076, 0.0183, 0.9593], ["O", 0.8456, 0.1451, 0.6755]]}, "structure_after_r2scan": {"lattice_angstrom": [[9.567, 5.524, 0.0], [-9.567, 5.524, 0.0], [0.0, 0.0, 48.333]], "sites_fractional": [["Ga", 0.0036, 0.5008, 0.5809], ["Ga", 0.1732, 0.832, 0.5813], ["Ga", 0.9975, 0.989, 0.5814], ["Ga", 0.166, 0.3342, 0.5812], ["Ga", 0.3369, 0.668, 0.5797], ["Ga", 0.3322, 0.1643, 0.581], ["Ga", 0.4985, 0.4964, 0.5787], ["Ga", 0.6695, 0.8387, 0.5828], ["Ga", 0.5054, 0.0038, 0.5842], ["Ga", 0.6649, 0.334, 0.5797], ["Ga", 0.8357, 0.6716, 0.5723], ["Ga", 0.838, 0.1642, 0.5811], ["N", 0.1691, 0.6652, 0.5668], ["N", 0.3374, 0.0009, 0.5682], ["N", 0.1639, 0.1641, 0.569], ["N", 0.3336, 0.4988, 0.5667], ["N", 0.5028, 0.837, 0.5683], ["N", 0.4981, 0.33, 0.5662], ["N", 0.666, 0.6684, 0.5673], ["N", 0.8355, 0.997, 0.567], ["N", 0.6706, 0.169, 0.5682], ["N", 0.8353, 0.5012, 0.5676], ["N", 0.0081, 0.8312, 0.5652], ["N", 0.0007, 0.3343, 0.5672], ["Ga", 0.1671, 0.6668, 0.5269], ["Ga", 0.3348, 0.0002, 0.5277], ["Ga", 0.1663, 0.1666, 0.5277], ["Ga", 0.3323, 0.4997, 0.5267], ["Ga", 0.5006, 0.8349, 0.5277], ["Ga", 0.4992, 0.3321, 0.5264], ["Ga", 0.6645, 0.6677, 0.5262], ["Ga", 0.8334, 0.9996, 0.5272], ["Ga", 0.6667, 0.1656, 0.5277], ["Ga", 0.834, 0.4982, 0.5262], ["Ga", 0.0036, 0.8356, 0.5255], ["Ga", 0.9999, 0.333, 0.5271], ["N", 0.0, 0.5, 0.5135], ["N", 0.1667, 0.8333, 0.5135], ["N", 0.0, 0.0, 0.5135], ["N", 0.1667, 0.3333, 0.5135], ["N", 0.3333, 0.6667, 0.5135], ["N", 0.3333, 0.1667, 0.5135], ["N", 0.5, 0.5, 0.5135], ["N", 0.6667, 0.8333, 0.5135], ["N", 0.5, 0.0, 0.5135], ["N", 0.6667, 0.3333, 0.5135], ["N", 0.8333, 0.6667, 0.5135], ["N", 0.8333, 0.1667, 0.5135], ["Ga", 0.0, 0.5, 0.473], ["Ga", 0.1667, 0.8333, 0.473], ["Ga", 0.0, 0.0, 0.473], ["Ga", 0.1667, 0.3333, 0.473], ["Ga", 0.3333, 0.6667, 0.473], ["Ga", 0.3333, 0.1667, 0.473], ["Ga", 0.5, 0.5, 0.473], ["Ga", 0.6667, 0.8333, 0.473], ["Ga", 0.5, 0.0, 0.473], ["Ga", 0.6667, 0.3333, 0.473], ["Ga", 0.8333, 0.6667, 0.473], ["Ga", 0.8333, 0.1667, 0.473], ["N", 0.1667, 0.6667, 0.4598], ["N", 0.3333, 1.0, 0.4598], ["N", 0.1667, 0.1667, 0.4598], ["N", 0.3333, 0.5, 0.4598], ["N", 0.5, 0.8333, 0.4598], ["N", 0.5, 0.3333, 0.4598], ["N", 0.6667, 0.6667, 0.4598], ["N", 0.8333, 1.0, 0.4598], ["N", 0.6667, 0.1667, 0.4598], ["N", 0.8333, 0.5, 0.4598], ["N", 0.0, 0.8333, 0.4598], ["N", 1.0, 0.3333, 0.4598], ["Ga", 0.1667, 0.6667, 0.4193], ["Ga", 0.3333, 1.0, 0.4193], ["Ga", 0.1667, 0.1667, 0.4193], ["Ga", 0.3333, 0.5, 0.4193], ["Ga", 0.5, 0.8333, 0.4193], ["Ga", 0.5, 0.3333, 0.4193], ["Ga", 0.6667, 0.6667, 0.4193], ["Ga", 0.8333, 1.0, 0.4193], ["Ga", 0.6667, 0.1667, 0.4193], ["Ga", 0.8333, 0.5, 0.4193], ["Ga", 0.0, 0.8333, 0.4193], ["Ga", 1.0, 0.3333, 0.4193], ["N", 0.0, 0.5, 0.4061], ["N", 0.1667, 0.8333, 0.4061], ["N", 0.0, 0.0, 0.4061], ["N", 0.1667, 0.3333, 0.4061], ["N", 0.3333, 0.6667, 0.4061], ["N", 0.3333, 0.1667, 0.4061], ["N", 0.5, 0.5, 0.4061], ["N", 0.6667, 0.8333, 0.4061], ["N", 0.5, 0.0, 0.4061], ["N", 0.6667, 0.3333, 0.4061], ["N", 0.8333, 0.6667, 0.4061], ["N", 0.8333, 0.1667, 0.4061], ["Ga", 0.0, 0.5, 0.3656], ["Ga", 0.1667, 0.8333, 0.3656], ["Ga", 0.0, 0.0, 0.3656], ["Ga", 0.1667, 0.3333, 0.3656], ["Ga", 0.3333, 0.6667, 0.3656], ["Ga", 0.3333, 0.1667, 0.3656], ["Ga", 0.5, 0.5, 0.3656], ["Ga", 0.6667, 0.8333, 0.3656], ["Ga", 0.5, 0.0, 0.3656], ["Ga", 0.6667, 0.3333, 0.3656], ["Ga", 0.8333, 0.6667, 0.3656], ["Ga", 0.8333, 0.1667, 0.3656], ["N", 0.1667, 0.6667, 0.3523], ["N", 0.3333, 1.0, 0.3523], ["N", 0.1667, 0.1667, 0.3523], ["N", 0.3333, 0.5, 0.3523], ["N", 0.5, 0.8333, 0.3523], ["N", 0.5, 0.3333, 0.3523], ["N", 0.6667, 0.6667, 0.3523], ["N", 0.8333, 1.0, 0.3523], ["N", 0.6667, 0.1667, 0.3523], ["N", 0.8333, 0.5, 0.3523], ["N", 0.0, 0.8333, 0.3523], ["N", 1.0, 0.3333, 0.3523], ["H", 0.3333, 1.0, 0.3312], ["H", 0.1667, 0.1667, 0.3312], ["H", 0.3333, 0.5, 0.3312], ["H", 0.5, 0.8333, 0.3312], ["H", 0.6667, 0.6667, 0.3312], ["H", 0.6667, 0.1667, 0.3312], ["H", 0.8333, 0.5, 0.3312], ["H", 0.0, 0.8333, 0.3312], ["H", 1.0, 0.3333, 0.3312], ["Ga", 0.0006, 0.4965, 0.9978], ["Ga", 0.1631, 0.8384, 0.9978], ["Ga", 0.9953, 0.9994, 0.9971], ["Ga", 0.1708, 0.3353, 0.9988], ["Ga", 0.3321, 0.6659, 0.9986], ["Ga", 0.3335, 0.1652, 0.008], ["Ga", 0.4998, 0.5021, 0.0001], ["Ga", 0.6657, 0.8341, 0.9968], ["Ga", 0.4963, 0.0045, 0.9988], ["Ga", 0.6677, 0.3297, 0.0079], ["Ga", 0.8298, 0.6662, 0.9986], ["Ga", 0.8308, 0.1653, 0.9999], ["N", 0.1644, 0.6692, 0.0118], ["N", 0.3297, 0.9972, 0.0145], ["N", 0.1649, 0.1644, 0.013], ["N", 0.3337, 0.5009, 0.0136], ["N", 0.4995, 0.8363, 0.0115], ["N", 0.5012, 0.3336, 0.0146], ["N", 0.6652, 0.6687, 0.0129], ["N", 0.8317, 0.9988, 0.0126], ["N", 0.6653, 0.1637, 0.0151], ["N", 0.8342, 0.5, 0.0128], ["N", 0.9959, 0.8337, 0.0123], ["N", 0.0013, 0.3318, 0.0128], ["Ga", 0.1667, 0.6673, 0.0523], ["Ga", 0.3327, 0.9968, 0.0545], ["Ga", 0.1632, 0.1661, 0.0539], ["Ga", 0.3329, 0.5005, 0.0534], ["Ga", 0.5004, 0.8331, 0.0523], ["Ga", 0.5003, 0.3352, 0.0555], ["Ga", 0.6671, 0.6684, 0.0529], ["Ga", 0.8327, 0.9988, 0.0527], ["Ga", 0.6668, 0.164, 0.0548], ["Ga", 0.8366, 0.503, 0.0539], ["Ga", 0.9998, 0.8341, 0.0526], ["Ga", 0.0002, 0.3334, 0.0529], ["N", 0.0, 0.5, 0.067], ["N", 0.1667, 0.8333, 0.067], ["N", 0.0, 0.0, 0.067], ["N", 0.1667, 0.3333, 0.067], ["N", 0.3333, 0.6667, 0.067], ["N", 0.3333, 0.1667, 0.067], ["N", 0.5, 0.5, 0.067], ["N", 0.6667, 0.8333, 0.067], ["N", 0.5, 0.0, 0.067], ["N", 0.6667, 0.3333, 0.067], ["N", 0.8333, 0.6667, 0.067], ["N", 0.8333, 0.1667, 0.067], ["Ga", 0.0, 0.5, 0.1075], ["Ga", 0.1667, 0.8333, 0.1075], ["Ga", 0.0, 0.0, 0.1075], ["Ga", 0.1667, 0.3333, 0.1075], ["Ga", 0.3333, 0.6667, 0.1075], ["Ga", 0.3333, 0.1667, 0.1075], ["Ga", 0.5, 0.5, 0.1075], ["Ga", 0.6667, 0.8333, 0.1075], ["Ga", 0.5, 0.0, 0.1075], ["Ga", 0.6667, 0.3333, 0.1075], ["Ga", 0.8333, 0.6667, 0.1075], ["Ga", 0.8333, 0.1667, 0.1075], ["N", 0.1667, 0.6667, 0.1207], ["N", 0.3333, 1.0, 0.1207], ["N", 0.1667, 0.1667, 0.1207], ["N", 0.3333, 0.5, 0.1207], ["N", 0.5, 0.8333, 0.1207], ["N", 0.5, 0.3333, 0.1207], ["N", 0.6667, 0.6667, 0.1207], ["N", 0.8333, 1.0, 0.1207], ["N", 0.6667, 0.1667, 0.1207], ["N", 0.8333, 0.5, 0.1207], ["N", 0.0, 0.8333, 0.1207], ["N", 1.0, 0.3333, 0.1207], ["Ga", 0.1667, 0.6667, 0.1612], ["Ga", 0.3333, 1.0, 0.1612], ["Ga", 0.1667, 0.1667, 0.1612], ["Ga", 0.3333, 0.5, 0.1612], ["Ga", 0.5, 0.8333, 0.1612], ["Ga", 0.5, 0.3333, 0.1612], ["Ga", 0.6667, 0.6667, 0.1612], ["Ga", 0.8333, 1.0, 0.1612], ["Ga", 0.6667, 0.1667, 0.1612], ["Ga", 0.8333, 0.5, 0.1612], ["Ga", 0.0, 0.8333, 0.1612], ["Ga", 1.0, 0.3333, 0.1612], ["N", 0.0, 0.5, 0.1744], ["N", 0.1667, 0.8333, 0.1744], ["N", 0.0, 0.0, 0.1744], ["N", 0.1667, 0.3333, 0.1744], ["N", 0.3333, 0.6667, 0.1744], ["N", 0.3333, 0.1667, 0.1744], ["N", 0.5, 0.5, 0.1744], ["N", 0.6667, 0.8333, 0.1744], ["N", 0.5, 0.0, 0.1744], ["N", 0.6667, 0.3333, 0.1744], ["N", 0.8333, 0.6667, 0.1744], ["N", 0.8333, 0.1667, 0.1744], ["Ga", 0.0, 0.5, 0.2149], ["Ga", 0.1667, 0.8333, 0.2149], ["Ga", 0.0, 0.0, 0.2149], ["Ga", 0.1667, 0.3333, 0.2149], ["Ga", 0.3333, 0.6667, 0.2149], ["Ga", 0.3333, 0.1667, 0.2149], ["Ga", 0.5, 0.5, 0.2149], ["Ga", 0.6667, 0.8333, 0.2149], ["Ga", 0.5, 0.0, 0.2149], ["Ga", 0.6667, 0.3333, 0.2149], ["Ga", 0.8333, 0.6667, 0.2149], ["Ga", 0.8333, 0.1667, 0.2149], ["N", 0.1667, 0.6667, 0.2282], ["N", 0.3333, 1.0, 0.2282], ["N", 0.1667, 0.1667, 0.2282], ["N", 0.3333, 0.5, 0.2282], ["N", 0.5, 0.8333, 0.2282], ["N", 0.5, 0.3333, 0.2282], ["N", 0.6667, 0.6667, 0.2282], ["N", 0.8333, 1.0, 0.2282], ["N", 0.6667, 0.1667, 0.2282], ["N", 0.8333, 0.5, 0.2282], ["N", 0.0, 0.8333, 0.2282], ["N", 1.0, 0.3333, 0.2282], ["H", 0.3333, 1.0, 0.2493], ["H", 0.1667, 0.1667, 0.2493], ["H", 0.3333, 0.5, 0.2493], ["H", 0.5, 0.8333, 0.2493], ["H", 0.6667, 0.6667, 0.2493], ["H", 0.6667, 0.1667, 0.2493], ["H", 0.8333, 0.5, 0.2493], ["H", 0.0, 0.8333, 0.2493], ["H", 1.0, 0.3333, 0.2493], ["Nd", 0.7221, 0.216, 0.6466], ["Ti", 0.2508, 0.4718, 0.7552], ["Ti", 0.0662, 0.957, 0.7889], ["O", 0.1035, 0.9111, 0.6655], ["Nd", 0.16, 0.6833, 0.9373], ["O", 0.3297, 0.6509, 0.6181], ["Ti", 0.5898, 0.3744, 0.6932], ["Nd", 0.1174, 0.1746, 0.8677], ["Nd", 0.362, 0.0229, 0.8154], ["O", 0.8773, 0.403, 0.7272], ["O", 0.1837, 0.2858, 0.9088], ["O", 0.1992, 0.3767, 0.8384], ["O", 0.6567, 0.3559, 0.6178], ["O", 0.3442, 0.1753, 0.6197], ["O", 0.343, 0.7804, 0.8061], ["O", 0.8039, 0.1644, 0.963], ["Ti", 0.1719, 0.5146, 0.6345], ["O", 0.5337, 0.8263, 0.8545], ["O", 0.3552, 0.7075, 0.9057], ["O", 0.4955, 0.4663, 0.9638], ["O", 0.2425, 0.0159, 0.7171], ["O", 0.2612, 0.543, 0.6687], ["O", 0.2807, 0.6342, 0.7332], ["O", 0.5189, 0.0172, 0.7578], ["Ti", 0.3409, 0.6727, 0.6968], ["O", 0.3462, 0.8362, 0.6912], ["Nd", 0.3033, 0.2051, 0.7497], ["O", 0.1482, 0.3084, 0.7366], ["Nd", 0.3813, 0.366, 0.8164], ["O", 0.7288, 0.958, 0.7327], ["O", 0.7953, 0.6711, 0.8337], ["O", 0.5469, 0.4234, 0.8519], ["O", 0.1856, 0.3208, 0.9618], ["Nd", 0.3347, 0.9766, 0.6515], ["Nd", 0.9078, 0.1817, 0.7199], ["O", 0.1022, 0.9125, 0.8221], ["Nd", 0.9899, 0.2801, 0.9338], ["O", 0.0525, 0.475, 0.9049], ["Nd", 0.666, 0.2882, 0.7598], ["O", 0.8131, 0.1098, 0.9042], ["O", 0.173, 0.8697, 0.9604], ["Nd", 0.1509, 0.5538, 0.8306], ["O", 0.7352, 0.3804, 0.8913], ["Nd", 0.9657, 0.7093, 0.6422], ["O", 0.5177, 0.0268, 0.6219], ["O", 0.1375, 0.0041, 0.8962], ["O", 0.4437, 0.2179, 0.7865], ["Nd", 0.4792, 0.2149, 0.8776], ["O", 0.5933, 0.1732, 0.84], ["O", 0.5135, 0.6275, 0.8195], ["Nd", 0.9757, 0.2269, 0.801], ["Nd", 0.8654, 0.9861, 0.6479], ["Nd", 0.7538, 0.4293, 0.833], ["O", 0.95, 0.6653, 0.9093], ["Nd", 0.7459, 0.7713, 0.7127], ["O", 0.7172, 0.4683, 0.7878], ["Nd", 0.6282, 0.6604, 0.865], ["O", 0.9627, 0.9117, 0.6156], ["O", 0.3911, 0.4433, 0.7662], ["O", 0.8125, 0.6471, 0.9614], ["O", 0.0131, 0.5174, 0.6197], ["O", 0.2539, 0.816, 0.8597], ["Nd", 0.7088, 0.6664, 0.791], ["O", 0.4957, 0.4795, 0.6163], ["Nd", 0.22, 0.1124, 0.9362], ["Nd", 0.3066, 0.8681, 0.7403], ["O", 0.4967, 0.0561, 0.9635], ["Nd", 0.3655, 0.5024, 0.9317], ["O", 0.9595, 0.9984, 0.7024], ["Ti", 0.6582, 0.9777, 0.7654], ["O", 0.7565, 0.4048, 0.6775], ["O", 0.4438, 0.2693, 0.9211], ["O", 0.517, 0.7066, 0.695], ["Ti", 0.5101, 0.7918, 0.8102], ["O", 0.672, 0.8421, 0.9585], ["O", 0.1759, 0.8235, 0.6189], ["O", 0.8052, 0.1718, 0.7657], ["O", 0.9282, 0.3778, 0.8218], ["O", 0.5685, 0.7801, 0.7735], ["O", 0.5076, 0.0087, 0.8925], ["O", 0.3067, 0.1639, 0.8445], ["O", 0.9657, 0.7474, 0.7164], ["Ti", 0.0713, 0.9211, 0.7016], ["O", 0.8948, 0.8595, 0.7732], ["Ti", 0.9228, 0.5104, 0.8915], ["O", 0.0199, 0.6052, 0.6779], ["Nd", 0.6249, 0.0008, 0.936], ["O", 0.0017, 0.485, 0.9603], ["O", 0.5987, 0.5953, 0.9117], ["Nd", 0.8413, 0.8214, 0.9313], ["O", 0.6578, 0.9765, 0.8073], ["O", 0.1362, 0.1468, 0.7878], ["O", 0.7706, 0.7552, 0.6657], ["O", 0.2134, 0.9554, 0.7714], ["O", 0.322, 0.6471, 0.9611], ["Nd", 0.7205, 0.0702, 0.8589], ["Nd", 0.655, 0.4548, 0.9343], ["O", 0.8467, 0.1518, 0.6183], ["Ti", 0.4934, 0.3259, 0.6358], ["O", 0.9235, 0.1052, 0.8409], ["Nd", 0.5304, 0.6488, 0.6481], ["O", 0.6646, 0.834, 0.6204], ["O", 0.1623, 0.3655, 0.619], ["O", 0.8307, 0.8324, 0.8835], ["O", 0.7086, 0.5368, 0.7141], ["O", 0.5071, 0.2091, 0.6643], ["O", 0.513, 0.2681, 0.7242], ["O", 0.5028, 0.4348, 0.6683], ["Nd", 0.0105, 0.8101, 0.8645], ["O", 0.1584, 0.4634, 0.7858], ["Ti", 0.8869, 0.5373, 0.7046], ["Ti", 0.4012, 0.833, 0.8784], ["O", 0.9737, 0.5793, 0.8567], ["O", 0.9978, 0.0105, 0.9591], ["O", 0.8189, 0.1359, 0.6771]]}, "definitions": "The barrier for holes is the channel's valence edge less the insulator's, and that for electrons is the insulator's conduction edge less the channel's. By our own rule, the glass's valence edge passes over one filled level for every 20 anions, which in oxides usually puts it 0.2 to 0.7 eV under the highest, and with nitrogen can put it further. Its conduction edge passes over up to as many empty levels that are spread over fewer than ten atoms.", "run_times": ["r²SCAN and HSE06 on the channel's crystal in our DFT code (4 atoms): 11 s on 16 vCPUs (Intel Xeon).", "melt, quench and vibrations of the glass with PET-MAD, 6 runs (98 atoms): 2,067 to 2,386 s each on 4 vCPUs (AMD EPYC).", "r²SCAN relaxation of the glass in our DFT code, 6 runs (98 atoms): 191 to 723 s each on 16 vCPUs (AMD EPYC, Intel Xeon).", "levels of the glass in our DFT code, once with HSE06 and twice with dielectric-dependent PBE0, 6 runs (98 atoms): 285 to 993 s each on 16 vCPUs (AMD EPYC, Intel Xeon).", "melt and quench of the insulator on the channel with PET-MAD, 10 runs (283 atoms): 814 to 1,801 s each on 16 vCPUs (AMD EPYC, Intel Xeon).", "r²SCAN relaxation of the stack in our DFT code, 10 runs (373 atoms): 473 to 1,385 s each on 16 vCPUs (AMD EPYC, Intel Xeon)."]}